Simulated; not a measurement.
{"formula": "NaBa3MoO6", "space_group": "C2/c", "property": "relaxed structure and formation energy", "method": {"name": "r²SCAN+U (U = 2.7 eV on Mo)", "program": "dft", "known_error": "On oxides and halides with a U in our tests, it missed measured formation enthalpies by 0.03 eV per atom and volumes by 1% on average. Its competing phases and elements may have used any of our builds. Put on one zero, their energies agreed within 0.13 meV per atom in nine of ten, but about one magnetic run in fifty ended in another state."}, "notes": ["A learned potential took the relaxation's first steps, and DFT finished it. No distortion of lower symmetry was looked for, except any that an order of spins or orbitals brings, so the crystal may be unstable against one.", "The hull is built from a list of measured and predicted phases of these elements, in the same method. Most of those were relaxed by a learned potential and then loosely by DFT, which in a few left the potential's cell as it was.", "The energies of the metals with a U, and of O₂, F₂ and Cl₂, each have a shift that is fitted to measured formation enthalpies.", "A label such as Ba1 counts that element's sites, in the structure's order.", "The formation energy is relative to bcc Na, bcc Ba, Mo's fitted energy and O₂'s fitted energy.", "The gap in r²SCAN+U may be too narrow, but a U on Mo or W can also open a gap in a crystal that is really a metal.", "r²SCAN+U can choose the wrong magnetic order, or give one to a crystal that really has none.", "A U can give moments to a compound with one d electron that really has none, as it does the metal SrVO₃, and VO₂, whose ions really pair.", "With a U, an order of the d orbitals can distort a crystal far more than it really does."], "caution": "Some of these results are doubtful; see the notes after them.", "values": {"formation_energy_eV_per_atom": -2.649, "energy_above_hull_meV_per_atom": 0, "band_gap_eV": 1.07, "gap_is_direct": false, "least_direct_gap_eV": 1.14, "density_g_per_cm3": 5.79, "volume_Å3_per_atom": 16.36, "magnetic_order": "ferromagnetic", "kind_of_order_is_decided_in_this_method": false, "net_moment_μB_per_formula_unit": 1.0, "dimensions_of_bonding": 3, "is_polar": false, "nearest_neighbours_Å": {"Mo–O": 1.93, "Na–O": 2.41, "Ba–O": 2.67}, "neighbours": {"Na": "6 O (2 at 2.41, 2 at 2.42 and 2 at 2.47 Å) [distorted NaO₆ trigonal prism]", "Ba1 and Ba2": "8 O at 2.67 to 2.96 Å", "Mo": "6 O (2 at 1.93 and 4 at 2.04 Å) [MoO₆ octahedron]", "O1, O2 and O3": "1 Mo at 1.93 to 2.04 Å, 1 Na at 2.41 to 2.47 Å and 4 Ba at 2.67 to 2.96 Å"}, "shortest_distances_of_other_pairs_Å": {"Na–Mo": 2.98, "Ba–Mo": 3.45, "Na–Ba": 3.56, "Ba–Ba": 3.81}, "lowest_mixture_of_other_formulas": [{"formula": "Ba2MoO4", "space_group": "Immm", "share_of_atoms": 0.318, "formation_energy_eV_per_atom": -2.735, "structure_is_from": "Alexandria"}, {"formula": "Na2Ba4Mo2O11", "space_group": "Amm2", "share_of_atoms": 0.288, "formation_energy_eV_per_atom": -2.631, "structure_is_by_analogy": true}, {"formula": "BaO", "space_group": "Fm-3m", "share_of_atoms": 0.242, "formation_energy_eV_per_atom": -2.833, "structure_is_from": "the Materials Project"}, {"formula": "Na4MoO5", "space_group": "P-1", "share_of_atoms": 0.151, "formation_energy_eV_per_atom": -2.021}], "energy_above_that_mixture_meV_per_atom": -29}, "structure": {"cell": {"a": 9.981, "b": 10.26, "c": 7.039, "beta": 93.04}, "sites": [["Na", "4e", 0, 0.7436, 0.25], ["Ba", "4e", 0, 0.3966, 0.25], ["Ba", "8f", 0.1742, 0.0708, 0.3948], ["Mo", "4c", 0.25, 0.25, 0], ["O", "8f", 0.0743, 0.1568, 0.0477], ["O", "8f", 0.1437, 0.4122, 0.9192], ["O", "8f", 0.2373, 0.189, 0.7406]], "relaxed_in": "r²SCAN+U (U = 2.7 eV on Mo)", "before_relaxation": {"source": "a guess, made by putting other elements into another crystal's structure, and relaxing or resizing it with learned potentials", "space_group": "R-3c", "cell": {"a": 10.176, "c": 11.906}, "sites": [["Na", "6a", 0, 0, 0.25], ["Ba", "18e", 0.3544, 0, 0.25], ["Mo", "6b", 0, 0, 0], ["O", "36f", 0.0159, 0.1654, 0.4026]]}}, "notes_on_the_results": {"notes": ["The crystal's relaxation began in space group R-3c with 22 atoms in the primitive cell, and didn't keep that symmetry.", "Through its 6 O, Na shares faces with 2 Mo, edges with 9 Ba, and corners with 6 Ba. Through its 8 O, each Ba shares faces with 4 Ba and 2 Mo, edges with 3 Na and 4 Ba, and corners with 2 Na, 4 Ba and 2 Mo. Through its 6 O, Mo shares faces with 2 Na and 6 Ba, and corners with 6 Ba.", "No other structure of this formula was found to lie lower.", "The magnetic order is undecided, since the lowest states are too close to rank with confidence.", "The gap depends on the order: in r²SCAN+U and on the same k-points, another state, with opposed spins and no net moment, has a gap that is 0.16 eV wider.", "Occupations of the d shells' natural orbitals, out of 1 for each spin, with U = 2.7 eV on Mo: Mo, majority 0.97, 0.41, 0.38, 0.35, 0.34 and minority 0.38 × 2, 0.30 × 2, 0.24.", "The electrons with a U may settle in several states, and this is the lowest that a search found in this cell. The orbitals with a U have less symmetry than the starting structure, and the atoms were free to follow.", "The band gap is indirect, from a point near k = (0, 0.4, 0) to the zone-boundary point k = (0, 1, 0). Both edges of the gap belong to the majority spin. The least direct gap within one spin lies at the zone-boundary point k = (0, 1, 0). Here k is in the reciprocal axes of the conventional cell."]}, "run_times": {"relaxation_and_ground_state": ["The learned potential PET-MAD, first guess at the structure, which DFT may not use (22 atoms): 11 s on 4 vCPUs (Intel Xeon).", "r²SCAN+U single point (22 atoms, 32 k-points, spin-polarised): 95 s on 4 vCPUs (Intel Xeon).", "r²SCAN+U search for the lowest filling of the orbitals, 3 runs (22 atoms, spin-polarised, light settings): from 47 s (8 k-points) to 12 min (2×2×2 k-mesh) on 4 vCPUs (Intel Xeon), summing to 22 min.", "r²SCAN+U single point, 10 runs (22 atoms): from 10 s (16 k-points, spin-polarised, light settings) to 1.7 min (32 k-points, spin-polarised) on 4 vCPUs, summing to 9.0 min.", "r²SCAN+U single point, 7 runs (44 atoms, spin-polarised): from 7 s (8 k-points, light settings) to 33 s (64 k-points) on 16 vCPUs, summing to 1.7 min.", "r²SCAN+U relaxation, 6 runs (spin-polarised): from 30 s (22 atoms, 48 k-points, 6 steps) to 72 s (22 atoms, 48 k-points, 14 steps) on 16 vCPUs, summing to 5.0 min.", "r²SCAN+U single point with band energies, 2 runs (22 atoms, 128 k-points, spin-polarised): 23 s (bands at 30 k-points) and 46 s (bands at 77 k-points) on 16 vCPUs.", "Together these used 4.3 vCPU-hours."]}}